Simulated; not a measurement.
{"formula": "Er2Mg2Ru", "space_group": "I4/mmm", "property": "electron–phonon coupling and superconductivity", "method": {"name": "Harmonic phonons and their coupling to the electrons by linear response in r²SCAN, without spin–orbit coupling, and then the isotropic Eliashberg equations, with an assumed μ* of 0.13, the conventional value (arXiv:cond-mat/9604124), which we take at the phonons' root mean square energy", "program": "our DFT code", "known_error": "In our tests on 39 superconductors it gave 0.3 to 5.5 times the measured transition temperature, and typically 1.3 times, on 20 its λ was typically 1.5 times the value inferred from experiment, and a few metals that hardly superconduct, or don't, got transitions of up to 12 K, but no crystal in those tests has 4f moments."}, "notes": ["The mesh of phonons stands for a supercell 16 Å wide. The electrons' smearing of 0.4 eV, with which the phonons were calculated, can hide a weak charge-density wave. For the sums over the Fermi surface, the phonons and their coupling were interpolated onto a much denser mesh.", "The 4f moments of Er, which would break the pairs and could remove any transition, are left out.", "A transition temperature of zero means that none was found down to 0.1 K.", "The remaining notes are on the crystal's structure and ground state.", "Er is calculated as trivalent, with its 4f electrons held in the core, so their moment and levels are left out. Its PAW file is pslibrary's, regenerated with an added f projector that was set by agreement with VASP."], "caution": "Some of these results are doubtful; see the notes after them.", "structure": {"cell": {"a": 3.38, "c": 20.193}, "sites": [["Er", "4e", 0, 0, 0.4201], ["Mg", "4e", 0, 0, 0.2021], ["Ru", "2a", 0, 0, 0]], "relaxed_in": "r²SCAN", "starting_structure": "a calculated one from the Materials Project"}, "values": {"electron_phonon_coupling_lambda": 0.23, "lambda_by_the_element_that_moves": {"Er": 0.09, "Mg": 0.11, "Ru": 0.03}, "three_lowest_branches_share_of_lambda_percent": 24, "most_strongly_coupled_share_of_the_zone_that_gives_half_of_lambda_percent": 43, "superconducting_temperature_without_4f_moments_K": 0.0, "superconducting_temperature_at_other_mu_star_without_4f_moments_K": {"0.10": 0, "0.16": 0}, "superconducting_temperature_anisotropic_without_4f_moments_K": 0.0, "sommerfeld_coefficient_with_phonon_enhancement_mJ_per_K2_per_mol_of_formula_units": 6.7, "states_of_both_spins_at_fermi_level_per_eV_per_atom": 0.46, "plasma_energy_eV": 4.7, "root_mean_square_fermi_speed_1e6_m_per_s": 0.66, "coupling_weighted_logarithmic_mean_phonon_energy_meV": 15, "coupling_weighted_root_mean_square_phonon_energy_meV": 19, "lambda_times_mean_square_phonon_energy_meV2": 80, "phonon_energy_below_which_half_of_lambda_lies_meV": 17, "highest_phonon_energy_meV": 29}, "ground_state": {"method": "r²SCAN", "program": "our DFT code", "energy_above_hull_meV_per_atom": 0, "magnetic_order_without_4f_moments": "none"}, "notes_on_the_results": {"notes": ["The values aren't for the structure given, but for the one to which it relaxes again in r²SCAN, where its volume is 0.4% larger.", "With an eighth of the points on the mesh for the Fermi surface, λ comes out within 1%. The full mesh's density of states is within 3% of the converged one. The phonons' own mesh wasn't refined. The phonons were calculated directly at none of the wavevectors that would double the primitive cell, so an instability there could be missed."]}, "run_times": {"this_property": ["Our DFT code, r²SCAN single point, 2 runs (5 atoms): 3 s (100 k-points) and 33 s (1,125 k-points) on 4 vCPUs.", "Our DFT code, r²SCAN relaxation (5 atoms, 324 k-points, 5 steps): 7 s on 4 vCPUs (Intel Xeon 6975P-C).", "Our DFT code, r²SCAN DFPT electron–phonon coupling with its ground state, Boltzmann resistivity and Eliashberg equations (5 atoms, 200 k-points, 25-point q-mesh, 5,400-point fine k- and q-mesh): 16 min on 16 vCPUs (AMD EPYC).", "Together these used 4.4 vCPU-hours."]}}